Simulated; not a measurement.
{"formula": "ZrO2", "space_group": "Fm-3m", "property": "the optical frequencies, with the atoms that move in each", "method": {"name": "lattice dynamics at Γ, starting from the crystal as relaxed in revPBE+D3", "program": "our DFT code", "run_in": "revPBE+D3", "as_run": ["Our DFT code calculated the vibrations at Γ by perturbation theory in revPBE+D3, for the relaxed crystal."], "in_general": "The harmonic frequencies at the zone centre of the primitive cell are calculated in the ground state's own method and magnetic order, for a metal or an insulator. They leave out the longitudinal shift, anharmonicity and the rest of the zone, so they can't show that a crystal is stable. Against 15 or more crystals' measurements, r²SCAN's and HSE06's highest frequency was typically 2 or 3% off, more if soft. Our DFT code gives the force constants, or VASP the forces on displaced atoms, from which our own scripts take them. The scripts impose the crystal's symmetry and the acoustic sum rule, and find the modes.", "caveats": ["Pure ZrO₂ is cubic only when very hot. Cubic crystals measured at room temperature usually hold Y or Ca, with O vacancies. This is the pure oxide."]}, "notes": ["Our DFT code calculated the vibrations at Γ by perturbation theory in revPBE+D3, for the relaxed crystal."], "values": {"lowest_optical_vibration_at_Γ_in_cm⁻¹": 240, "highest_vibration_at_Γ_without_the_longitudinal_shift_in_cm⁻¹": 567}, "structure": {"cell": {"a": 5.085}, "sites": [["Zr", "4a", 0, 0, 0], ["O", "8c", 0.25, 0.25, 0.25]], "relaxed_in": "revPBE+D3", "starting_structure": "a measured one from the Crystallography Open Database"}, "notes_on_the_results": {"notes": ["Optical vibrations at Γ in cm⁻¹, each with the element that has the largest share of its kinetic energy: 240 (×3, 74% O), 567 (×3, 100% O). In a polar crystal these are the transverse frequencies.", "Each element's frequency in cm⁻¹, if one of its atoms moved in every primitive cell, all in step, with the other atoms held, as a root mean square over sites and directions: Zr 122 and O 427. That leaves out the forces between an atom and its own copies, the nearest 3.6 Å away, so an atom that moved alone could be far faster. The root mean square of all the frequencies at Γ, with the three acoustic ones as zero, is 356 cm⁻¹."]}, "run_times": {"this_calculation": ["Our DFT code, revPBE+D3 DFPT Γ-point phonons with their ground state (3 atoms, 7×7×7 k-mesh): 4 s on 4 vCPUs (Intel Xeon)."]}}